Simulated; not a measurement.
{"formula": "Sr3Ta2O8", "space_group": "C2/c", "property": "phonon spectrum", "method": {"name": "harmonic phonons by finite displacements in r²SCAN", "program": "The DFT code for the forces and phonopy 4.13 for the interpolation, with our own scripts for the force constants and sums", "known_error": "In our tests of r²SCAN on insulators without moments, the highest optical frequency at Γ, without any longitudinal shift, was typically 1.3% from the measured one (91 crystals) and the entropy at 298 K 1.2% (62), with nine in ten within about 6 and 4%, but one soft polar mode was 30% too low."}, "notes": ["The force constants are from frozen waves at 6 distinct wavevectors, on a superlattice that is at least 13 Å across.", "The LO–TO splitting is from Born charges and ε∞ found by perturbation theory with r²SCAN.", "The optical frequencies at Γ are without the shift of the longitudinal modes.", "The sums over the modes are given whether or not the crystal survives to each temperature, and leave out anharmonicity and thermal expansion.", "An instability between the calculated wavevectors could be missed, as could a weak one to a uniform strain.", "The Debye temperature is that of a Debye spectrum with the same mean frequency, and can lie far from the usual one, which rests on the sound waves.", "The dispersion's lines are in the reciprocal axes of the conventional cell, and run from Γ up to the wave that doubles the primitive cell. A point with * is interpolated, which is least sure for the lowest branches, and can make a real mode imaginary. At ζ = 0 the longitudinal modes have their shift for that direction.", "Wavevectors q are in the reciprocal axes of the conventional cell.", "The values leave out spin–orbit coupling.", "The remaining notes are on the crystal's structure and ground state.", "In a wide-gap oxide of Ti, V, Nb, Ta, Mo or W, the gap in r²SCAN is typically 0 to 15% below the measured edge of absorption, by our tests."], "caution": "The crystal's structure or ground state is in some doubt; see the notes after the results.", "values": {"has_imaginary_modes": false, "highest_frequency_cm-1": 778, "optical_frequencies_at_gamma_cm-1": [74, 75, 81, 93, 101, 107, 113, 116, 120, 120, 132, 135, 136, 142, 149, 150, 162, 163, 164, 175, 178, 187, 190, 191, 194, 205, 208, 219, 239, 247, 254, 256, 262, 267, 268, 286, 286, 287, 313, 326, 327, 329, 347, 348, 354, 357, 383, 395, 396, 407, 429, 440, 441, 458, 469, 482, 489, 497, 512, 515, 540, 541, 547, 609, 619, 620, 633, 637, 645, 663, 668, 748, 748, 758, 764], "highest_longitudinal_frequency_at_gamma_cm-1": 778, "frequencies_at_zone_boundary_cm-1": {"q = (1/2, 1/2, 0)": [40, 57, 69, 78, 82, 90, 95, 100, 104, 110, 111, 118, 122, 124, 127, 135, 143, 148, 150, 163, 164, 164, 172, 179, 182, 186, 189, 199, 200, 208, 227, 236, 241, 249, 259, 265, 266, 272, 273, 289, 299, 314, 323, 326, 332, 341, 344, 351, 361, 393, 395, 413, 414, 433, 436, 457, 461, 470, 493, 497, 501, 508, 514, 540, 548, 577, 615, 621, 623, 629, 646, 655, 655, 719, 748, 753, 767, 767], "q = (0, 0, 1/2)": [45, 45, 51, 51, 83, 83, 95, 95, 110, 110, 115, 115, 124, 124, 141, 141, 146, 146, 151, 151, 159, 159, 171, 171, 185, 185, 198, 198, 208, 208, 229, 229, 247, 247, 262, 262, 278, 278, 279, 279, 313, 313, 333, 333, 338, 338, 357, 357, 373, 373, 416, 416, 421, 421, 442, 442, 479, 479, 493, 493, 520, 520, 524, 524, 545, 545, 618, 618, 627, 627, 643, 643, 687, 687, 751, 751, 761, 761], "q = (1/2, 1/2, 1/2)": [62, 68, 69, 75, 79, 81, 94, 99, 104, 109, 111, 115, 120, 130, 135, 135, 137, 144, 147, 159, 162, 164, 178, 179, 181, 187, 187, 197, 202, 203, 229, 232, 244, 247, 260, 262, 269, 275, 279, 280, 307, 315, 328, 328, 341, 341, 352, 357, 363, 381, 393, 414, 421, 427, 444, 446, 464, 471, 489, 491, 499, 514, 525, 527, 547, 604, 613, 618, 622, 631, 634, 646, 667, 712, 750, 754, 764, 766], "q = (1, 0, 0)": [69, 72, 77, 78, 84, 91, 97, 98, 98, 108, 113, 116, 123, 124, 128, 136, 139, 145, 154, 157, 158, 162, 173, 174, 174, 184, 191, 192, 199, 215, 219, 227, 234, 247, 260, 261, 269, 272, 273, 294, 302, 309, 317, 319, 332, 340, 342, 355, 358, 383, 393, 408, 424, 431, 433, 463, 464, 474, 491, 497, 499, 499, 518, 540, 573, 596, 616, 616, 616, 628, 648, 654, 655, 714, 748, 754, 766, 768], "q = (1, 0, 1/2)": [74, 74, 78, 78, 80, 80, 94, 94, 105, 105, 116, 116, 125, 125, 140, 140, 143, 143, 147, 147, 167, 167, 174, 174, 180, 180, 187, 187, 205, 205, 216, 216, 249, 249, 263, 263, 276, 276, 285, 285, 304, 304, 325, 325, 341, 341, 352, 352, 361, 361, 399, 399, 427, 427, 446, 446, 466, 466, 493, 493, 503, 503, 527, 527, 573, 573, 619, 619, 637, 637, 643, 643, 687, 687, 753, 753, 766, 766]}, "dispersion_cm-1": {"(ζ, 0, 0)": {"ζ = 0": [0, 0, 0, 74, 75, 81, 93, 101, 107, 116, 116, 120, 120, 134, 135, 136, 142, 149, 151, 162, 164, 175, 178, 182, 187, 190, 191, 196, 205, 209, 219, 240, 247, 254, 256, 262, 267, 268, 286, 287, 293, 313, 327, 328, 329, 347, 348, 354, 357, 383, 395, 407, 416, 440, 441, 446, 458, 469, 482, 489, 505, 512, 515, 541, 547, 587, 609, 619, 620, 633, 645, 663, 668, 709, 748, 755, 758, 764], "ζ = 1/2*": [49, 52, 71, 72, 77, 83, 93, 102, 102, 110, 112, 116, 120, 127, 127, 144, 144, 147, 155, 158, 159, 165, 173, 174, 180, 187, 196, 198, 200, 206, 221, 240, 241, 251, 259, 263, 265, 269, 277, 287, 297, 309, 323, 325, 334, 343, 344, 354, 358, 385, 395, 407, 408, 434, 452, 458, 464, 464, 487, 489, 501, 504, 525, 542, 564, 573, 618, 619, 626, 627, 646, 646, 667, 712, 751, 752, 762, 766], "ζ = 1": [69, 72, 77, 78, 84, 91, 97, 98, 98, 108, 113, 116, 123, 124, 128, 136, 139, 145, 154, 157, 158, 162, 173, 174, 174, 184, 191, 192, 199, 215, 219, 227, 234, 247, 260, 261, 269, 272, 273, 294, 302, 309, 317, 319, 332, 340, 342, 355, 358, 383, 393, 408, 424, 431, 433, 463, 464, 474, 491, 497, 499, 499, 518, 540, 573, 596, 616, 616, 616, 628, 648, 654, 655, 714, 748, 754, 766, 768]}, "(0, ζ, 0)": {"ζ = 0": [0, 0, 0, 74, 75, 81, 93, 101, 107, 113, 116, 120, 120, 132, 135, 137, 142, 149, 150, 162, 163, 165, 175, 184, 190, 191, 194, 199, 205, 209, 219, 239, 247, 254, 259, 262, 267, 269, 286, 286, 287, 316, 326, 327, 329, 347, 348, 354, 357, 395, 396, 404, 407, 429, 440, 458, 469, 482, 484, 489, 497, 512, 518, 541, 541, 584, 609, 620, 620, 633, 637, 645, 668, 723, 747, 748, 764, 778], "ζ = 1/2*": [42, 46, 75, 80, 80, 89, 93, 104, 105, 107, 109, 114, 122, 123, 130, 133, 137, 153, 153, 162, 165, 167, 170, 172, 185, 188, 191, 197, 204, 208, 220, 232, 249, 250, 258, 259, 270, 274, 275, 290, 299, 316, 318, 331, 334, 341, 344, 351, 356, 388, 392, 404, 419, 435, 447, 460, 468, 474, 487, 491, 500, 507, 509, 538, 559, 584, 611, 618, 620, 633, 642, 650, 661, 720, 747, 753, 764, 773], "ζ = 1": [69, 72, 77, 78, 84, 91, 97, 98, 98, 108, 113, 116, 123, 124, 128, 136, 139, 145, 154, 157, 158, 162, 173, 174, 174, 184, 191, 192, 199, 215, 219, 227, 234, 247, 260, 261, 269, 272, 273, 294, 302, 309, 317, 319, 332, 340, 342, 355, 358, 383, 393, 408, 424, 431, 433, 463, 464, 474, 491, 497, 499, 499, 518, 540, 573, 596, 616, 616, 616, 628, 648, 654, 655, 714, 748, 754, 766, 768]}, "(0, 0, ζ)": {"ζ = 0": [0, 0, 0, 74, 75, 81, 93, 101, 107, 115, 116, 120, 120, 132, 135, 136, 142, 149, 150, 162, 164, 164, 175, 178, 187, 190, 191, 195, 205, 209, 219, 241, 247, 254, 256, 262, 268, 276, 286, 287, 313, 322, 327, 329, 344, 347, 354, 357, 359, 383, 395, 407, 428, 440, 441, 458, 469, 482, 485, 489, 512, 515, 517, 541, 541, 547, 609, 619, 620, 633, 645, 663, 668, 692, 748, 752, 758, 764], "ζ = 1/4*": [23, 26, 47, 65, 70, 79, 101, 101, 108, 109, 116, 118, 123, 129, 137, 140, 143, 147, 148, 158, 161, 167, 167, 180, 181, 188, 196, 196, 206, 210, 220, 242, 243, 252, 256, 263, 273, 277, 282, 283, 315, 319, 325, 330, 344, 346, 349, 358, 367, 379, 403, 410, 424, 439, 441, 444, 479, 482, 486, 491, 514, 519, 519, 533, 545, 546, 612, 620, 621, 632, 644, 651, 678, 691, 749, 752, 758, 763], "ζ = 1/2": [45, 45, 51, 51, 83, 83, 95, 95, 110, 110, 115, 115, 124, 124, 141, 141, 146, 146, 151, 151, 159, 159, 171, 171, 185, 185, 198, 198, 208, 208, 229, 229, 247, 247, 262, 262, 278, 278, 279, 279, 313, 313, 333, 333, 338, 338, 357, 357, 373, 373, 416, 416, 421, 421, 442, 442, 479, 479, 493, 493, 520, 520, 524, 524, 545, 545, 618, 618, 627, 627, 643, 643, 687, 687, 751, 751, 761, 761]}}, "density_of_states": {"bin_width_cm-1": 40, "percent_of_modes": [1, 5, 10, 10, 11, 5, 8, 5, 8, 3, 5, 4, 6, 3, 1, 6, 3, 1, 3, 3]}, "mean_frequency_cm-1": 331, "mean_frequency_by_element_cm-1": {"Sr": 152, "Ta": 182, "O": 436}, "debye_temperature_of_the_mean_frequency_K": 635, "widest_gap_cm-1": 23, "branch_groups": [{"branches": 74, "range_cm-1": [0, 723], "kinetic_energy_percent": {"O": 60, "Sr": 24, "Ta": 16}}, {"branches": 4, "range_cm-1": [746, 778], "kinetic_energy_percent": {"O": 98}}], "zero_point_energy_meV_per_atom": 61.6, "vibrational_free_energy_meV_per_atom": {"50 K": 61, "100 K": 59, "200 K": 48, "298 K": 30, "600 K": -65, "1000 K": -245}, "vibrational_entropy_J_per_K_mol_atoms": {"50 K": 1.7, "100 K": 6.0, "200 K": 14.7, "298 K": 21.9, "600 K": 37.1, "1000 K": 49.3}, "isochoric_heat_capacity_J_per_K_mol_atoms": {"50 K": 3.7, "100 K": 9.1, "200 K": 16.0, "298 K": 19.6, "600 K": 23.3, "1000 K": 24.3}, "isochoric_specific_heat_at_298_K_J_per_g_K": 0.339, "mean_on_site_force_constant_N_per_m": {"Sr": 142, "Ta": 569, "O": 209}, "rms_displacement_along_one_axis_at_298_K_Å": {"Sr": 0.081, "Ta": 0.066, "O": 0.087}, "rms_displacement_along_one_axis_at_0_K_Å": {"Sr": 0.039, "Ta": 0.028, "O": 0.056}, "rms_displacement_by_axis_at_298_K_Å": {"Sr": {"a": 0.084, "b": 0.076, "c": 0.082}, "Ta": {"a": 0.067, "b": 0.065, "c": 0.065}, "O": {"a": 0.088, "b": 0.09, "c": 0.082}}}, "structure": {"cell": {"a": 9.883, "b": 9.081, "c": 9.608, "beta": 112.71}, "sites": [["Sr", "4e", 0, 0.2392, 0.25], ["Sr", "8f", 0.1845, 0.0535, 0.0028], ["Ta", "8f", 0.0669, 0.3571, 0.6227], ["O", "8f", -0.0468, 0.4498, 0.0867], ["O", "8f", 0.0554, 0.1774, 0.521], ["O", "8f", 0.1199, 0.2914, 0.846], ["O", "8f", 0.231, 0.0882, 0.2969]], "relaxed_in": "r²SCAN", "starting_structure": "a calculated one from the Materials Project"}, "ground_state": {"method": "r²SCAN", "program": "dft", "energy_above_hull_meV_per_atom": 68, "magnetic_order": "none"}, "notes_on_the_results": {"notes": ["The zone's boundary is listed only where a wave doubles the cell. The softest mode there has 47% of its kinetic energy on Ta, 36% on Sr and 17% on O.", "The remaining notes are on the crystal's structure and ground state.", "The crystal's relaxation moved far from the starting structure."]}, "run_times": {"this_property": ["r²SCAN single point, 179 runs: from 11 s (26 atoms, 4×4×4 k-mesh) to 45 s (52 atoms, 32 k-points) on 16 vCPUs (AMD EPYC), summing to 90 min.", "r²SCAN DFPT permittivity and Born charges with their ground state (26 atoms, 30 k-points, further k-points of its own for the field's response): 49 s on 4 vCPUs (Intel Xeon).", "phonopy, phonon spectrum and thermal properties from given force constants (26 atoms): 16 s on 4 vCPUs (Intel Xeon).", "phonopy, phonon density of states from given force constants (26 atoms): 5 s on 4 vCPUs (Intel Xeon).", "phonopy, phonon dispersion from given force constants (26 atoms): 2 s on 4 vCPUs (Intel Xeon).", "Together these used 24 vCPU-hours."]}}